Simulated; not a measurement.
{"formula": "Fe3Al2Si3O12", "space_group": "Ia-3d", "property": "the elastic constants, and the bulk, shear and Young's moduli, in a hybrid", "method": {"name": "small strains in a hybrid, starting from the crystal as relaxed in PBE0", "program": "dft", "run_in": "PBE0", "as_run": ["The DFT code strained the relaxed crystal in PBE0. Its stresses aren't corrected for its coarse k-mesh, since r²SCAN may not hold this insulator's state."], "in_general": "The crystal is strained slightly along each independent direction, in the hybrid that relaxed it and its own magnetic order. Each cell's atoms are relaxed on a coarse k-mesh, and r²SCAN's change of stress on a fine one corrects for that, except in a magnetic or correlated insulator, or where a strain nearly closes r²SCAN's gap. The moduli are Hill's means at 0 K. The DFT code relaxes the crystal and each strained cell's atoms, and gives the stresses. Our own scripts combine them and fit the constants."}, "notes": ["The DFT code strained the relaxed crystal in PBE0. Its stresses aren't corrected for its coarse k-mesh, since r²SCAN may not hold this insulator's state."], "values": {"bulk_modulus_in_GPa": 176, "shear_modulus_in_GPa": 90, "Young's_modulus_in_GPa": 231}, "structure": {"cell": {"a": 11.526}, "sites": [["Fe", "24c", 0.125, 0, 0.25], ["Al", "16a", 0, 0, 0], ["Si", "24d", 0.375, 0, 0.25], ["O", "96h", 0.034, 0.0485, 0.6528]], "relaxed_in": "PBE0", "starting_structure": "a measured one from the Crystallography Open Database"}, "notes_on_the_results": {"notes": ["Elastic constants in GPa (atoms relaxed under strains of about 1%, averaged over magnetic domains): C₁₁ = 304, C₁₂ = 112, C₄₄ = 86.4.", "A polycrystal, by Hill's mean: bulk modulus 176 GPa, shear modulus 90.1 GPa, Young's modulus 231 GPa, Poisson's ratio 0.28."], "on_the_method": {"caveats": ["Its ground state is ferrimagnetic by opposed spins, unequal in size or number, on sites that are all alike in the starting structure."]}}, "run_times": {"this_calculation": ["PBE0 relaxation in a fixed cell for the elastic constants, 7 runs (80 atoms, 4 k-points, spin-polarised): from 4.0 min (6 steps) to 7.6 min (8 steps) on 32 vCPUs, summing to 38 min."]}}